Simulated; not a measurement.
{"formula": "PdTe2", "space_group": "C2/m", "property": "relaxed structure and formation energy", "method": {"name": "r²SCAN+rVV10", "program": "dft", "known_error": "On compounds with a large volume per atom in our tests, it missed measured formation enthalpies by 0.06 eV per atom and volumes by 1.7% on average. Its competing phases and elements may have used any of our builds. Put on one zero, their energies agreed within 0.13 meV per atom in nine of ten, but about one magnetic run in fifty ended in another state."}, "notes": ["A learned potential took the relaxation's first steps, and DFT finished it. No distortion of lower symmetry was looked for, except any that an order of spins or orbitals brings, so the crystal may be unstable against one.", "The values with spin–orbit coupling rest on a further run, with no atom moved. All the others leave it out.", "The hull is built from a list of measured and predicted phases of these elements, in the same method. Most of those were relaxed by a learned potential and then loosely by DFT, which in a few left the potential's cell as it was.", "In our tests the cohesive energies of 22 transition metals missed by 0.4 eV per atom on average, and a compound carries its elements' errors in proportion.", "The states at the Fermi level are averaged over about 0.1 eV.", "A label such as Pd1 counts that element's sites, in the structure's order.", "The formation energy is relative to fcc Pd (ferromagnetic in r²SCAN+rVV10, unlike the real metal; the moments lower that metal by about 10 meV per Pd atom) and trigonal Te."], "structure": {"cell": {"a": 20.728, "b": 4.081, "c": 5.35, "beta": 90.48}, "sites": [["Pd", "2a", 0, 0, 0], ["Pd", "4i", 0.3373, 0, 0.5123], ["Te", "4i", 0.1216, 0, 0.1986], ["Te", "4i", 0.2164, 0, 0.754], ["Te", "4i", 0.4565, 0, 0.2898]], "relaxed_in": "r²SCAN+rVV10", "before_relaxation": {"source": "a calculated one from the Alexandria database", "space_group": "C2/m", "cell": {"a": 20.857, "b": 4.142, "c": 5.399, "beta": 90.33}, "sites": [["Pd", "2a", 0, 0, 0], ["Pd", "4i", 0.3377, 0, 0.5122], ["Te", "4i", 0.1218, 0, 0.2009], ["Te", "4i", 0.216, 0, 0.7511], ["Te", "4i", 0.4567, 0, 0.2861]]}}, "values": {"formation_energy_eV_per_atom": -0.313, "energy_above_hull_meV_per_atom": 36, "cohesive_energy_eV_per_atom": 3.46, "band_gap_eV": 0.0, "states_at_fermi_level_per_eV_per_atom": 0.47, "unenhanced_sommerfeld_coefficient_mJ_per_K2_per_mol_of_atoms": 1.11, "density_g_per_cm3": 7.96, "volume_Å3_per_atom": 25.14, "magnetic_order": "none", "formation_energy_with_spin_orbit_eV_per_atom": -0.308, "band_gap_with_spin_orbit_eV": 0.0, "states_at_fermi_level_with_spin_orbit_per_eV_per_atom": 0.48, "dimensions_of_bonding": 3, "is_polar": false, "nearest_neighbours_Å": {"Pd–Te": 2.69}, "neighbours": {"Pd1": "6 Te (4 at 2.72 and 2 at 2.73 Å) [PdTe₆ octahedron, angles 83 to 97°]", "Pd2": "6 Te at 2.69 to 2.83 Å [PdTe₆ octahedron, angles 82 to 98°]", "Te1": "3 Pd (2 at 2.69 and 1 at 2.73 Å) and 1 Te at 3.10 Å", "Te2": "3 Pd (2 at 2.72 and 1 at 2.83 Å) and 1 Te at 3.10 Å", "Te3": "3 Pd (2 at 2.72 and 1 at 2.75 Å) and 1 Te at 2.87 Å"}, "lowest_mixture_of_other_formulas": [{"formula": "Pd3Te8", "space_group": "R-3", "share_of_atoms": 0.524, "formation_energy_eV_per_atom": -0.253, "structure_is_from": "Alexandria"}, {"formula": "Pd2Te3", "space_group": "P-3m1", "share_of_atoms": 0.476, "formation_energy_eV_per_atom": -0.347, "structure_is_from": "OQMD"}], "energy_above_that_mixture_meV_per_atom": -15}, "measured": ["Measured on Te2Pd (P-3m1): Sommerfeld coefficient 2 mJ/(K² mol of atoms) (from 0.4 to 3 K, from the normal state's heat capacity, on a single crystal).", "Measured on PdTe2 (C6, P-3m1): band gap 0 eV (a metal, no gap).", "Measured on Te2Pd (P-3m1): band gap 0 eV (a metal, no gap).", "Measured on PdTe2 (Cd(OH)2 (C6) type, P-3m1): density 8.33 g/cm³ (single crystal, pycnometry).", "Measured on PdTe2 (CdI2 type, P-3m1): density 8.29 g/cm³ (polycrystal).", "Measured on PdTe2 (P-3m1): formation enthalpy -75.75 kJ/mol (298.15 K, solution calorimetry).", "Measured on PdTe2 (P-3m1): formation enthalpy -75.75 kJ/mol, or -0.2617 eV/atom (298.15 K, solution calorimetry).", "Measured on Te2Pd (P-3m1): volume 23.90 Å³/atom (113 K, diffraction)."], "notes_on_the_results": {"notes": ["Through its 6 Te, Pd1 shares edges with 2 Pd, and corners with 8 Pd (Pd–Te–Pd 121 to 123°). Through its 6 Te, Pd2 shares edges with 4 Pd, and corners with 4 Pd (Pd–Te–Pd 121 to 123°).", "The crystal lies 36 meV per atom above another structure of this formula, a measured one (COD 2004955) in space group P-3m1. That structure has a formation energy of −0.349 eV per atom and 24.4 Å³ per atom, and is listed with 3 atoms in its primitive cell. On its own mesh of k-points, that structure's gap is zero in r²SCAN+rVV10.", "No lower state came from starting with parallel or opposed spins."]}, "run_times": {"relaxation_and_ground_state": ["The learned potential PET-MAD, first guess at the structure, which DFT may not use (9 atoms): 25 s on 4 vCPUs (Intel Xeon).", "r²SCAN+rVV10 single point, 2 runs (9 atoms): 13 s (48 k-points, spin-polarised) and 14 s (160 k-points, light settings) on 4 vCPUs (AMD EPYC).", "r²SCAN+rVV10 single point, 11 runs: from 8 s (9 atoms, 200 k-points, light settings) to 45 s (18 atoms, 100 k-points, spin-polarised, light settings) on 16 vCPUs (AMD EPYC), summing to 3.0 min.", "r²SCAN+rVV10 relaxation (9 atoms, 160 k-points, 6 steps): 16 s on 16 vCPUs (AMD EPYC).", "r²SCAN+rVV10 single point with band energies (9 atoms, 200 k-points, bands at 264 k-points): 19 s on 16 vCPUs (AMD EPYC).", "r²SCAN+rVV10 single point with density of states (9 atoms, 100 k-points, 800-point k-mesh for the density of states): 16 s on 16 vCPUs (AMD EPYC).", "r²SCAN+rVV10+SOC single point with density of states (9 atoms, 100 k-points, 800-point k-mesh for the density of states): 45 s on 16 vCPUs (AMD EPYC).", "Together these used 77 vCPU-minutes."]}}